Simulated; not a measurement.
{"fragment": "MoHCp(CO)3", "formula": "MoC8H6O3", "covered_by": "H*, 20 in the cell, or 11.4 a nm²", "abbreviations": {"Cp": "cyclopentadienyl, C5H5"}, "face": "Mo(110)", "about": "Part of a network of reactions for the thermal atomic layer deposition of Mo on itself. The slab was cut from the crystal at rev-vdW-DF2's lattice (a = 3.149 Å), and is 6.7 Å thick, with its lowest 50% of atoms held. In rev-vdW-DF2's tests of this slab with Cl, CO and an adatom, a finer k-mesh than the energies' moved an energy of adsorption by up to 0.03 eV (1.5%), a wider cell (where the site was the same) by 0.02 eV (0.8%), and more held layers by 0.02 eV (0.9%), where the percentages are of those energies' mean size. ", "method": "Plane-wave PAW DFT in our DFT code. rev-vdW-DF2 made the structures and vibrations, from starts that learned potentials proposed, and r²SCAN+rVV10, optB88-vdW and RPBE are single points on those structures. optB88-vdW is close kin to rev-vdW-DF2, so their agreement shows little. RPBE has no dispersion, so it binds large fragments too weakly, to the slab and to each other. A star marks what is adsorbed. Energies are electronic, with no zero-point energy unless they say so. PET-MAD ran with D3 dispersion. The slab is Mo100, with its lowest 50 atoms held, in a cell of 1.75 nm² by 25 Å, with a dipole correction. Its k-mesh is 2×2 shifted for structures and 3×3 for energies, which are extrapolated from a Gaussian smearing of 0.2 eV. Each energy had a search for lower electronic states. rev-vdW-DF2's also tested for a magnet, and the other methods have spin only where it found one. In a bond or a structure the slab's atoms are marked (s) and the layer's (l), and z is from the slab's highest atom under the layer alone. Atoms count as bonded within 1.22 times the sum of their covalent radii plus 0.1 Å, and hollows of different stacking aren't told apart. Wavenumbers are with the slab held still, so by the reduced mass the stretch of a bond to one of its atoms is too low, by up to about half where that atom is much the lighter. The layer is held still too, so the stretch of a heavy atom's bond to one of its light atoms can be several times too low. The layer's copies are spectators, and whatever the equation names is added to them. Every structure has that same count, which stay whole on the slab but are arranged anew, and its energy is taken against the layer alone, as its own search arranged it, which needn't be the lowest way. What is added can squeeze the spectators into the rest of a small cell, which can cost more than on a wide face at this coverage. Only a metal atom that is added, bare or in a complex, may bond to spectators, and not if one of its ligands is their like. Any other bond to one counts as another species, and so as another step. Whether such a layer would form, or last at a process's temperature, isn't tested here.", "the_layer_alone_in_rev-vdW-DF2": {"copies_by_their_bonds": {"H to 3 Mo": 20}}, "known_errors": ["Against 9 binding energies of H, O and small molecules on Ru, Rh and Ir, derived from measurements, the mean absolute error was 0.33 eV (29% of the mean size) in rev-vdW-DF2, 0.49 (43%) in r²SCAN+rVV10, 0.33 (29%) in optB88-vdW and 0.29 (25%) in RPBE. In rev-vdW-DF2, all of them were too strong. RPBE's error is mostly that of NH₃ and two alkanes, which it binds too weakly or not at all. In rev-vdW-DF2, 7 differences between them of over 0.2 eV (0.61 on average) were 25% off, and 100% had the right sign. So rev-vdW-DF2 missed our pass mark (0.2 eV and 25%, with differences under 50% off and 85% right in sign). Trends between faces are barely tested. No measured case had a halogen, a precursor or a large ligand, or was on Mo or a compound.", "In all 26 whole reactions that were checked against tabulated enthalpies (of metal halides, carbonyls and RuO₄), all four methods put the way from the gaseous precursor to the film too far uphill, by a mean 1.6 to 1.9 eV a molecule (47% to 57% of the mean size). Their spread doesn't show this error, and how it's shared among the steps is unknown.", "That check is of clean faces. Among spectators only two values were checked, water's binding among O on Ru and CO's barrier to burning among O on Rh (with 0.44 of a layer, against the measured 0.5), and the mean absolute error was 0.18 eV (20% of the mean size) in rev-vdW-DF2, 0.33 (37%) in r²SCAN+rVV10, 0.18 (21%) in optB88-vdW and 0.27 (30%) in RPBE. These are too few for a pass.", "A lower arrangement may exist. A fragment that is no step's reactant has seldom had such a start.", "Of 161 random states and tops on covered faces, a search twice as long from another seed found one lower by over 0.1 eV for 29 (18%), by 1.12 eV at most, and only a higher one for 25. It found one for 1 of the 2 that had none.", "In 14 random cases with no spin in the narrower cells, VASP's r²SCAN+rVV10 gave the saddles' heights over their two ends within 0.008 eV of this program's on average (1.0% of their mean size), and 0.04 eV at worst."], "search": "The learned potential PET-MAD relaxed 56 starts, and then 32 changes to the lowest. The starts brought the free molecule down onto the layer or into a hole in it, or took its poses from the clean face, so a lower form may lie behind a barrier. Some were set aside, as it broke up (6 starts). Another learned potential relaxed the lowest again. DFT relaxed 7 of the proposed structures. The given state is from one that was taken from the path of a step.", "reaction": "MoHCp(CO)3(g) → MoHCp(CO)3*", "its_energy_eV": {"covered": {"rev-vdW-DF2": -4.62, "r²SCAN+rVV10": -5.12, "optB88-vdW": -4.32, "RPBE": -1.82, "range": "3.30 eV, 83% of their mean size (0.80 eV without RPBE)", "signs": "agree"}, "clean": {"rev-vdW-DF2": -5.47, "r²SCAN+rVV10": -5.98, "optB88-vdW": -5.23, "RPBE": -2.89}}, "rise_from_the_clean_face_eV": {"rev-vdW-DF2": 0.85, "r²SCAN+rVV10": 0.86, "optB88-vdW": 0.91, "RPBE": 1.07, "range": "0.22 eV, 24% of their mean size (0.06 eV without RPBE)", "signs": "agree"}, "entrance": "PET-MAD pressed the molecule through the layer onto the slab and lifted it off in several ways, and DFT relaxed only the highest point of the lowest one or two, with the height of its centre held and springs that keep its bonds from stretching far, which can raise it. A point whose layer then moved by over 0.8 Å is passed over, so the easiest way in may be lower. It lay 3.7 Å from the slab, and at -0.39 eV against the free molecule in rev-vdW-DF2. So no clear barrier over the gas was seen, but the potential may hide one further in.", "in_rev-vdW-DF2": {"bonded": "Mo to 4 Mo; C to 3 Mo (×3); O to 1 Mo (×2); O to 2 Mo; H to 2 Mo", "bonded_on_the_clean_face": "Mo to 3 Mo; C to 3 Mo (×2); O to 2 Mo (×2); C to 2 Mo; O to 1 Mo; H to 1 Mo", "bonds_to_the_slab_Å": {"Mo1–Mo(s)": [2.73, 2.92, 2.93, 3.29], "C12–Mo(s)": [2.16, 2.23, 2.27], "O13–Mo(s)": [2.08], "C14–Mo(s)": [2.13, 2.22, 2.3], "O15–Mo(s)": [2.17], "C16–Mo(s)": [2.11, 2.25, 2.35], "O17–Mo(s)": [2.13, 2.24], "H18–Mo(s)": [1.89, 1.96]}, "own_bonds_Å": {"Mo1–C2": 2.33, "Mo1–C4": 2.33, "C2–C4": 1.42, "Mo1–C6": 2.32, "C4–C6": 1.42, "Mo1–C8": 2.33, "C6–C8": 1.43, "Mo1–C10": 2.33, "C2–C10": 1.43, "C8–C10": 1.42, "Mo1–C12": 2.13, "C12–O13": 1.31, "Mo1–C14": 2.3, "C14–O15": 1.29, "Mo1–C16": 2.09, "C16–O17": 1.36, "Mo1–H18": 2.09}, "bader_charge_e": -2.8, "bader_charges_e": {"Mo1": 1.25, "C2": -0.11, "C4": -0.11, "C6": -0.12, "C8": -0.12, "C10": -0.12, "C12": -0.1, "O13": -1.06, "C14": -0.03, "O15": -1.08, "C16": -0.23, "O17": -1.07}, "work_function_eV": {"the_layer_alone": 4.84, "with_it": 4.33}, "wavenumbers_cm-1": "44 72 91 143 156 156 170 195 294 309 316 321 334 340 348 359 363 374 381 394 445 487 504 518 591 594 624 812 821 823 836 854 904 926 998 1005 1048 1058 1074 1085 1112 1183 1241 1249 1270 1348 1357 1414 1419 3136 3141 3149 3156 3161", "to_the_nearest_spectators_Å": ["O15–H(l) 2.51", "O17–H(l) 2.53", "C12–H(l) 2.57"], "structure_Å": "Mo1 0.00 0.00 2.19; C2 -0.51 1.17 4.14; H3 -0.88 2.18 4.09; C4 -1.29 -0.02 4.13; H5 -2.38 -0.07 4.07; C6 -0.40 -1.14 4.18; H7 -0.68 -2.18 4.13; C8 0.93 -0.63 4.23; H9 1.84 -1.24 4.25; C10 0.87 0.79 4.20; H11 1.71 1.48 4.20; C12 0.19 2.00 1.50; O13 0.34 3.16 2.09; C14 0.69 -2.08 1.50; O15 0.45 -3.16 2.16; C16 -1.90 -0.12 1.33; O17 -3.21 -0.17 1.70; H18 1.93 0.10 1.39; Mo(s) -0.65 -1.33 -0.10; Mo(s) -1.32 1.38 -0.04; Mo(s) 2.14 -1.38 0.12; Mo(s) 1.43 1.18 -0.07; Mo(s) 0.42 3.79 0.11; Mo(s) 0.43 -3.90 0.13; Mo(s) -3.27 -1.54 0.06; Mo(s) -4.08 1.12 0.09; H(l) 1.79 -4.95 1.02; H(l) -5.63 0.20 1.08; H(l) 2.69 2.20 0.94"}, "doubts": ["Some of these results are doubtful; see the notes after them."], "notes_on_the_results": {"doubts": ["On PET-MAD 6 of 56 starts of MoHCp(CO)3* broke up, so it may split where it reaches the slab, as most of those starts put it in a ready hole in the layer. Its state is only the lowest that stayed whole.", "In rev-vdW-DF2 1 of 4 starts of MoHCp(CO)3* on the clean face didn't stay as they were. The lowest of those became MoCp(CO)3* + H*, 1.11 eV below the given state, which may be short-lived.", "On PET-MAD 49 of 112 starts of MoHCp(CO)3* on the clean face broke up, so it may split as it lands. Its state is only the lowest that stayed whole."]}, "run_times": ["a search for a fragment's layers with the learned potential PET-MAD (142 atoms): 2,122 s on 16 vCPUs (AMD EPYC).", "anneals by molecular dynamics, and relaxations with a learned potential, and not DFT (120 atoms): 104 s on one shared H100.", "relaxations with a learned potential, and not DFT, 2 runs (120 to 138 atoms): 1 to 3 s each on one shared H100.", "rev-vdW-DF2 relaxation of a slab in our DFT code, 11 runs (120 to 138 atoms): 72 to 1,783 s each on 16 vCPUs (AMD EPYC, Intel Xeon).", "rev-vdW-DF2 single point on a slab in our DFT code, with a search for lower electronic states, 7 runs (120 to 138 atoms): 46 to 1,278 s each on 16 vCPUs (AMD EPYC, Intel Xeon).", "a search for a fragment's poses with the learned potential PET-MAD (118 atoms): 1,747 s on 16 vCPUs (AMD EPYC).", "a search for a fragment's poses among spectators with the learned potential PET-MAD (138 atoms): 1,315 s on 16 vCPUs (AMD EPYC).", "r²SCAN+rVV10 single point on a slab in our DFT code, with a search for lower electronic states, 4 runs (120 to 138 atoms): 262 to 698 s each on 16 vCPUs (AMD EPYC, Intel Xeon).", "optB88-vdW single point on a slab in our DFT code, with a search for lower electronic states, 4 runs (120 to 138 atoms): 72 to 231 s each on 16 vCPUs (AMD EPYC, Intel Xeon).", "RPBE single point on a slab in our DFT code, with a search for lower electronic states, 4 runs (120 to 138 atoms): 77 to 247 s each on 16 vCPUs (AMD EPYC, Intel Xeon).", "rev-vdW-DF2 force constants of an adsorbate by finite differences in our DFT code, 3 runs (138 atoms): 1,272 to 2,756 s each on 16 vCPUs (AMD EPYC, Intel Xeon).", "rev-vdW-DF2 relaxation with a molecule's height held in our DFT code, with the learned potential PET-MAD choosing the steps, 2 runs (138 atoms): 300 to 521 s each on 16 vCPUs (AMD EPYC, Intel Xeon).", "a run of our DFT code that needed more memory (138 atoms): 456 s on 16 vCPUs (Intel Xeon).", "rev-vdW-DF2 single point on a slab in our DFT code, with a search for lower electronic states (138 atoms): 698 s on 32 vCPUs (AMD EPYC)."]}